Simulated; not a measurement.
{"material": "amorphous SiO₂/largely crystalline HfO₂ with an oxide layer of 50% Ho and 50% Tl", "family": "dipole layers between amorphous silica and largely crystalline hafnia", "design": {"dopant": "Ho", "codopant": "Tl", "share": 50}, "added_cations_1e14_per_cm2": {"Ho": 3.63, "Tl": 3.63}, "method": "Learned potentials made this structure. NEP89 quenched the two films, and PET-MAD relaxed them, and then, with every mass set to 25 u, melted the middle of the stack at 5000 K, held it at 3200 K for 4.5 ps, cooled it to 1400 K in 9 ps and then to 100 K, and relaxed it. r²SCAN in our DFT code at 500 eV (PAW, Γ point, dipole correction) then relaxed it for up to 12 steps, towards 0.12 eV/Å. Atoms tagged 0 stayed where the potentials put them, and those tagged 2 moved as one body. The undoped stacks' and crystalline oxides' values were calculated beforehand in our DFT code, with the same PAW files. A threshold shift is the vacuum step of a blank, which is the same stack with a layer of HfO₂, less this stack's. The learned potential is poor for open 4f shells, so it melted Y in place of Ho, and only the DFT relaxation tells the two apart. There Ho is trivalent, with its 4f electrons held in the core, so their levels are left out of the gap.", "check_against_measurements": "This method missed its check: for six elements, differences between mean shifts were 0.32 V off, where 0.25 was allowed and predicting no change gives 0.44. That supports a large change's direction, and not its size. The other quantities are unchecked. No measured shift was compared for Ho. No measured shift was compared for Tl.", "limits": "There is no silicon channel, gate metal or fixed charge, and the layer was put at the interface by hand. The potentials have no explicit long-range electrostatics. PET-MAD's energies favour large dipoles more than r²SCAN's do, so it probably exaggerates differences between layers. The slab's free faces can set its gap. The melt's height is fixed by an assumed volume for each oxide, which the added thickness mostly repeats.", "note": "This is one small glass. Its step scatters from glass to glass by 0.6 to 1.2 V, depending on the layer, so only the mean of many is a prediction. A state's shares are as our DFT code divides it among the atoms, and another division would give other shares.", "caution": "Some of these results are doubtful; see the notes after them.", "zero_of_the_shifts": "The blank only adds HfO₂ to HfO₂, which should shift nothing, yet its vacuum step lies 0.26 ± 0.05 V from that of the stack with no layer, for an unknown cause. So the zero of these shifts is unsure by about that much, and those from the blank were mostly more negative than the measured ones.", "threshold_shift_of_all_cells_V": {"mean": -0.807, "standard_error": 0.076, "cells": 126, "mean_from_the_stack_with_no_layer": -0.536}, "r2SCAN": {"vacuum_step_hafnia_less_silica_eV": -0.965, "slab_gap_eV": 3.482, "highest_filled_state_shares": {"O": 0.58, "Si": 0.02, "Hf": 0.01, "Ho": 0.01, "Tl": 0.38}, "lowest_empty_state_shares": {"O": 0.49, "Si": 0.0, "Hf": 0.49, "Ho": 0.01, "Tl": 0.0}, "threshold_shift_V": -0.579, "largest_force_left_eV_per_angstrom": 0.328, "dopants": {"Ho": {"effective_coordination_number": 5.6, "oxygen_bond_angstrom": 2.263, "share_of_its_oxygens_on_Si": 0.68, "share_of_its_oxygens_on_Hf": 0.59}, "Tl": {"effective_coordination_number": 4.15, "oxygen_bond_angstrom": 2.683, "share_of_its_oxygens_on_Si": 0.95, "share_of_its_oxygens_on_Hf": 0.32}}, "Si_O_Si_bridges": 37, "oxygens_on_one_Si": 22, "O_O_bonds": 0}, "structure_from_the_learned_potentials": {"cell_angstrom": [10.5, 10.5, 29.0], "elements": "O Si Si Si O O O Si O O O O O O O Si O O Si Si O O Si O O Si O O Si O Si O Si O Si O O O Si O O O O O Si Si O O O Si O O O O Si O O Si O O O O O Si O Si O Si Si Si O O O O O Hf O Hf O O Hf Hf Hf Hf Hf O O O Hf O O O O Hf O Hf O O O O O O O O O O O O O Hf O Hf Hf O Hf Hf O O O O Hf Hf O O O Hf O O Hf O Hf Hf Hf O O O Hf O O O O Hf O O Ho Tl O Ho O Tl O O O O O Ho Tl Tl O Ho", "tags": "1110101001101010110001001000111010000111111011110110101010000101001110101111211111112121212222212212122212221221222111112111222111222211221221211111111111111111", "positions_angstrom": [[0.181, 7.318, 10.857], [5.872, 1.263, 11.416], [4.156, 3.567, 16.53], [6.634, 8.382, 7.344], [5.825, 2.422, 12.602], [3.826, 2.789, 8.659], [10.408, 3.572, 15.075], [9.465, 2.589, 8.112], [0.504, 2.255, 7.648], [7.428, 8.105, 13.226], [0.62, 5.73, 16.23], [0.215, 10.23, 7.606], [6.615, 10.398, 11.576], [9.564, 5.928, 5.924], [4.208, 1.036, 10.95], [0.152, 10.073, 5.97], [2.92, 4.335, 15.782], [6.138, 4.921, 11.391], [8.408, 1.641, 5.675], [4.251, 2.934, 7.119], [5.741, 6.997, 7.346], [10.007, 0.366, 16.908], [5.97, 5.375, 7.267], [7.142, 5.053, 6.203], [8.437, 4.3, 10.52], [5.689, 0.572, 5.937], [8.088, 7.968, 6.801], [10.138, 7.206, 8.235], [10.214, 1.301, 10.661], [2.123, 6.801, 8.974], [7.157, 5.275, 10.179], [8.391, 1.663, 7.31], [4.399, 2.462, 10.096], [6.766, 9.087, 8.786], [2.854, 0.858, 5.983], [1.548, 0.157, 5.311], [4.211, 0.313, 5.267], [1.137, 0.932, 9.843], [0.625, 6.564, 9.416], [10.2, 7.395, 13.514], [7.544, 6.818, 10.29], [1.622, 4.61, 18.637], [8.022, 7.288, 15.739], [4.683, 4.481, 6.82], [0.461, 6.629, 12.344], [4.438, 8.631, 15.555], [5.988, 9.045, 15.345], [9.23, 1.998, 9.57], [3.076, 2.492, 6.058], [5.207, 3.934, 12.24], [0.016, 2.738, 11.496], [6.43, 4.784, 8.703], [0.359, 4.968, 9.846], [9.149, 4.119, 7.715], [7.429, 8.498, 14.772], [2.651, 0.53, 7.593], [2.004, 6.387, 12.688], [9.586, 7.378, 6.702], [9.504, 0.503, 5.276], [8.792, 3.213, 5.276], [6.974, 1.133, 5.086], [3.944, 3.593, 11.186], [6.045, 9.573, 6.431], [9.833, 10.437, 15.318], [5.433, 1.809, 6.974], [8.686, 4.574, 6.222], [9.631, 0.004, 11.336], [9.153, 2.573, 14.812], [9.962, 4.241, 11.012], [1.196, 0.878, 8.227], [8.04, 3.647, 14.279], [10.424, 8.464, 5.804], [6.953, 2.893, 18.05], [0.8, 9.718, 15.171], [5.138, 2.649, 15.673], [8.296, 6.67, 17.818], [10.16, 1.387, 22.098], [6.896, 3.582, 16.111], [4.931, 8.286, 20.173], [8.418, 2.966, 20.151], [1.758, 0.049, 16.743], [10.273, 3.885, 19.726], [10.189, 9.199, 19.687], [6.744, 9.118, 19.692], [6.66, 5.166, 23.487], [5.251, 4.771, 16.941], [4.911, 9.118, 23.851], [4.928, 2.613, 20.285], [4.911, 7.75, 22.381], [4.665, 4.684, 13.529], [3.155, 3.916, 21.901], [6.66, 6.634, 22.092], [10.163, 3.915, 21.904], [10.159, 5.165, 23.49], [3.158, 1.386, 22.096], [8.575, 1.48, 18.167], [4.907, 3.869, 23.852], [1.412, 9.115, 23.853], [3.55, 9.683, 16.454], [10.159, 6.634, 22.097], [1.812, 1.863, 16.166], [1.412, 3.868, 23.864], [1.409, 1.058, 23.914], [8.41, 1.061, 23.912], [4.439, 7.121, 16.245], [8.406, 6.313, 23.91], [6.667, 3.914, 21.904], [4.911, 1.059, 23.906], [6.911, 5.655, 18.982], [4.91, 2.5, 22.38], [6.667, 9.163, 21.898], [1.132, 3.698, 16.697], [1.409, 7.75, 22.378], [1.408, 6.311, 23.911], [8.41, 7.752, 22.379], [3.2, 3.594, 19.71], [3.172, 7.326, 18.487], [4.526, 5.101, 19.57], [9.593, 0.482, 19.576], [9.886, 8.096, 18.016], [10.16, 10.412, 23.484], [2.997, 8.803, 19.749], [1.31, 7.881, 20.271], [10.169, 5.138, 12.382], [3.161, 6.635, 22.096], [6.662, 10.415, 23.483], [10.162, 9.164, 21.897], [8.436, 8.185, 20.213], [6.492, 3.856, 19.734], [9.719, 5.671, 19.052], [1.409, 2.502, 22.387], [8.412, 2.504, 22.385], [3.159, 10.411, 23.483], [8.415, 3.869, 23.862], [6.58, 7.905, 18.082], [1.72, 9.98, 18.754], [3.159, 5.164, 23.488], [6.663, 1.386, 22.093], [10.152, 2.928, 17.979], [4.911, 6.312, 23.914], [8.413, 9.118, 23.854], [5.055, 6.478, 18.136], [3.159, 9.163, 21.896], [7.066, 0.225, 18.733], [9.38, 5.712, 14.735], [2.762, 7.148, 6.833], [6.037, 2.256, 10.078], [3.347, 6.116, 14.344], [3.514, 2.909, 17.861], [4.82, 8.68, 10.152], [1.42, 2.744, 20.329], [8.462, 9.709, 15.069], [8.267, 2.044, 16.112], [3.679, 8.298, 14.166], [8.214, 5.036, 16.643], [8.096, 8.781, 11.246], [1.96, 9.354, 12.747], [2.282, 2.418, 13.221], [9.807, 1.21, 14.245], [1.068, 6.643, 18.108]]}, "structure_after_r2SCAN": {"cell_angstrom": [10.5, 10.5, 29.0], "elements": "O Si Si Si O O O Si O O O O O O O Si O O Si Si O O Si O O Si O O Si O Si O Si O Si O O O Si O O O O O Si Si O O O Si O O O O Si O O Si O O O O O Si O Si O Si Si Si O O O O O Hf O Hf O O Hf Hf Hf Hf Hf O O O Hf O O O O Hf O Hf O O O O O O O O O O O O O Hf O Hf Hf O Hf Hf O O O O Hf Hf O O O Hf O O Hf O Hf Hf Hf O O O Hf O O O O Hf O O Ho Tl O Ho O Tl O O O O O Ho Tl Tl O Ho", "tags": "1110101001101010110001001000111010000111111011110110101010000101001110101111211111112121212222212212122212221221222111112111222111222211221221211111111111111111", "positions_angstrom": [[0.81, 7.26, 10.61], [5.905, 1.318, 11.38], [3.823, 3.96, 16.208], [6.634, 8.382, 7.344], [6.06, 2.489, 12.546], [3.826, 2.789, 8.659], [10.122, 4.159, 14.675], [9.465, 2.589, 8.112], [0.504, 2.255, 7.648], [7.642, 8.063, 12.893], [0.173, 6.245, 15.939], [0.215, 10.23, 7.606], [6.513, 10.379, 11.483], [9.564, 5.928, 5.924], [4.22, 1.227, 10.997], [0.152, 10.073, 5.97], [2.64, 4.749, 15.358], [6.377, 5.093, 11.367], [8.408, 1.641, 5.675], [4.251, 2.934, 7.119], [5.741, 6.997, 7.346], [9.577, 0.864, 16.285], [5.97, 5.375, 7.267], [7.142, 5.053, 6.203], [8.519, 4.282, 10.324], [5.689, 0.572, 5.937], [8.088, 7.968, 6.801], [10.138, 7.206, 8.235], [10.216, 1.334, 10.628], [2.213, 6.556, 8.362], [7.294, 5.329, 10.054], [8.391, 1.663, 7.31], [4.496, 2.606, 10.092], [6.766, 9.087, 8.786], [2.854, 0.858, 5.983], [1.548, 0.157, 5.311], [4.211, 0.313, 5.267], [1.142, 0.93, 9.834], [0.834, 6.479, 9.146], [10.764, 7.513, 13.215], [7.778, 6.837, 10.043], [1.297, 5.201, 18.218], [8.085, 8.036, 15.406], [4.683, 4.481, 6.82], [0.834, 6.529, 12.092], [4.253, 9.024, 14.822], [5.829, 9.388, 14.607], [9.202, 1.947, 9.538], [3.076, 2.492, 6.058], [5.54, 4.045, 12.226], [0.07, 2.822, 11.343], [6.43, 4.784, 8.703], [0.476, 4.924, 9.635], [9.149, 4.119, 7.715], [7.354, 8.918, 14.241], [2.651, 0.53, 7.593], [2.242, 5.85, 12.428], [9.586, 7.378, 6.702], [9.504, 0.503, 5.276], [8.792, 3.213, 5.276], [6.974, 1.133, 5.086], [4.233, 3.802, 11.184], [6.045, 9.573, 6.431], [9.501, 11.02, 14.684], [5.433, 1.809, 6.974], [8.686, 4.574, 6.222], [9.605, 0.018, 11.264], [8.88, 3.201, 14.284], [10.036, 4.309, 10.819], [1.196, 0.878, 8.227], [7.838, 4.299, 13.695], [10.424, 8.464, 5.804], [6.716, 3.498, 17.518], [0.445, 10.263, 14.561], [4.799, 2.963, 15.462], [8.034, 7.203, 17.34], [9.848, 2.06, 21.646], [6.501, 4.163, 15.451], [4.633, 8.916, 19.722], [8.091, 3.587, 19.745], [1.526, 0.501, 16.099], [9.934, 4.441, 19.273], [9.882, 9.816, 19.229], [6.45, 9.7, 19.205], [6.348, 5.839, 23.035], [4.86, 5.249, 16.497], [4.6, 9.791, 23.399], [4.617, 3.242, 19.832], [4.6, 8.423, 21.929], [5.16, 4.822, 13.599], [2.844, 4.588, 21.449], [6.348, 7.306, 21.64], [9.852, 4.588, 21.452], [9.848, 5.837, 23.038], [2.846, 2.059, 21.644], [8.262, 2.012, 17.54], [4.595, 4.541, 23.4], [1.101, 9.787, 23.401], [3.273, 10.167, 15.49], [9.847, 7.307, 21.644], [1.459, 2.352, 15.736], [1.1, 4.54, 23.412], [1.097, 1.73, 23.461], [8.098, 1.734, 23.46], [4.253, 7.65, 15.752], [8.094, 6.985, 23.458], [6.355, 4.586, 21.452], [4.599, 1.732, 23.453], [6.599, 6.204, 18.494], [4.599, 3.172, 21.928], [6.356, 9.836, 21.446], [0.794, 4.262, 16.287], [1.097, 8.422, 21.926], [1.097, 6.984, 23.459], [8.099, 8.424, 21.927], [2.872, 4.225, 19.3], [2.898, 7.949, 17.981], [4.173, 5.719, 19.086], [9.358, 1.108, 18.972], [9.632, 8.674, 17.622], [9.848, 11.084, 23.032], [2.712, 9.417, 19.253], [1.024, 8.542, 19.809], [10.158, 5.332, 12.088], [2.85, 7.308, 21.644], [6.35, 11.087, 23.031], [9.85, 9.836, 21.445], [8.142, 8.833, 19.782], [6.223, 4.392, 19.216], [9.401, 6.235, 18.609], [1.097, 3.175, 21.935], [8.1, 3.176, 21.933], [2.847, 11.084, 23.031], [8.103, 4.542, 23.41], [6.319, 8.462, 17.617], [1.534, 10.531, 18.109], [2.847, 5.836, 23.036], [6.352, 2.058, 21.641], [9.797, 3.498, 17.51], [4.6, 6.984, 23.462], [8.102, 9.79, 23.402], [4.775, 7.029, 17.664], [2.847, 9.836, 21.444], [6.76, 0.802, 18.238], [9.131, 6.331, 14.224], [2.81, 6.842, 6.212], [6.107, 2.263, 10.014], [3.577, 6.282, 13.99], [3.088, 3.383, 17.511], [4.448, 9.038, 10.01], [1.09, 3.352, 19.894], [8.176, 10.305, 14.188], [7.92, 2.663, 15.517], [3.654, 8.405, 13.448], [7.69, 5.692, 16.036], [7.973, 8.913, 10.786], [1.595, 9.648, 12.395], [2.206, 2.873, 13.063], [9.54, 1.852, 13.703], [0.771, 7.225, 17.697]]}, "notes_on_the_results": {"known_limit": "Where our DFT code holds a lanthanide's 4f shell in the core, it uses pslibrary's PAW files with an added f projector. That projector was set by agreement with VASP, so a repeat in VASP isn't wholly independent. "}, "run_times": ["melt and quench of 2 cells with the learned potential PET-MAD, 64 runs (160 atoms): 2,707 to 10,926 s each on 4 vCPUs (AMD EPYC, Intel Xeon).", "r²SCAN relaxation in our DFT code, 126 runs (160 atoms): 123 to 1,698 s each on 16 vCPUs (AMD EPYC, Intel Xeon).", "HSE06 single point in our DFT code, 4 runs (160 atoms): 469 to 783 s each on 16 vCPUs (AMD EPYC, Intel Xeon)."]}